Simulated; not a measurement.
{"formula": "CaRhGa6", "space_group": "P4/mmm", "property": "orbital make-up of the electronic states", "method": {"name": "r²SCAN, with Löwdin's projections of the states", "program": "our DFT code", "known_error": "In our tests on 61 crystals, our DFT code and VASP agreed within 0.05 eV on a centre and 1 point on a share nine times in ten, but another choice of orbitals often changes a share by 10 to 60% of itself, and typically moves a centre by 0.1 eV, or by 0.3 for an early metal's d and 0.7 for a metal's p."}, "notes": ["Our DFT code projects the states on free atoms' orbitals, made orthogonal by Löwdin's method, and our own script averages over energy, so counts and shares are approximate.", "A shell's centre is the mean energy of the middle 80% of its filled states, over all its element's atoms, and its marks are the means around their 10% and 90% points. Its count includes its share of the bonds, so a formally empty shell has one too.", "Energies are from the Fermi level, and states are counted down to −12 eV, or −17 for Ga 4s and Ga 4p. A shell may have gaps between its marks, so its centre is a mean and needn't be a level. Weight in a distant band can pull a mark far out, and the centre too.", "Densities of states are of both spins, and are converged to about 5%, except beside narrow peaks and in dips. Those at the Fermi level are averaged over about 0.1 eV, so beside a steep edge they take in its tail.", "The rest of the states lies in shells that aren't named, such as most elements' outer s, or in no orbital, as between the atoms. Most metals' empty p shells aren't projected on, so their neighbours' counts and shares take in part of that weight.", "The empty d shell of Ca is projected on for the shares, and not for the counts.", "The d shell of Ca is wide enough to take in part of the neighbours' states, so its weight at the Fermi level can be too high."], "values": {"filled_shells": {"Rh 4d": {"electrons_per_atom": 8.4, "centre_eV": -2.73, "lower_mark_eV": -4.9, "upper_mark_eV": -1.2}, "Ga 4s": {"electrons_per_atom": 1.1, "centre_eV": -6.74, "lower_mark_eV": -9.9, "upper_mark_eV": -2.4}, "Ga 4p": {"electrons_per_atom": 2.2, "centre_eV": -3.56, "lower_mark_eV": -8.3, "upper_mark_eV": -0.7}}, "states_at_the_fermi_level_per_eV_per_atom": 0.29, "mean_states_per_eV_per_atom_in_ranges_from_the_fermi_level": {"−1.5 to 0 eV": 0.43, "−0.3 to 0 eV": 0.29, "0 to 0.3 eV": 0.3, "0 to 1.5 eV": 0.26}, "shares_at_the_fermi_level_percent": {"Ga 4p": 63, "Rh 4d": 13, "Ca 3d": 11, "Ga 4s": 9, "the rest": 4}, "states_at_the_fermi_level_per_eV_per_atom_of_its_element": {"Ca 3d": 0.25, "Rh 4d": 0.31, "Ga 4s": 0.037, "Ga 4p": 0.25}}, "structure": {"cell": {"a": 4.216, "c": 8.312}, "sites": [["Ca", "1a", 0, 0, 0], ["Rh", "1b", 0, 0, 0.5], ["Ga", "2h", 0.5, 0.5, 0.1456], ["Ga", "4i", 0, 0.5, 0.332]], "relaxed_in": "r²SCAN", "starting_structure": "a calculated one from the Open Quantum Materials Database"}, "ground_state": {"method": "r²SCAN", "program": "our DFT code", "energy_above_hull_meV_per_atom": 13, "magnetic_order": "none"}, "notes_on_the_results": {"notes": ["Within 1.5 eV of the Fermi level the density of states, per eV and atom and averaged over about 0.1 eV, is highest (0.57) at −1.20 eV. Within 1.5 eV of the Fermi level it is lowest (0.16) at +1.30 eV."]}, "run_times": {"this_property": ["Our DFT code, r²SCAN single point with density of states, 2 runs (8 atoms, 405 k-points, 2,048-point k-mesh for the density of states): 12 to 13 s each on 16 vCPUs (AMD EPYC).", "Of these, the runs added for the analysis of the shells (methods run: r²SCAN) used 3.5 vCPU-minutes.", "Of these, the runs added for the analysis of the Fermi level (methods run: r²SCAN) used 3.2 vCPU-minutes.", "A calculation may also rest on runs that weren't added for it."]}}